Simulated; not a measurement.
{"formula": "BiGaO3", "space_group": "R3c", "property": "Bader charges", "method": {"name": "r²SCAN, with Bader's analysis of the density", "program": "our DFT code", "known_error": "In our tests on over 100 crystals, our DFT code's and VASP's mean charges of an element differed by 0.01 e in the median, and by about 0.3 e at most, in perchlorates, where our DFT code's match a calculation with all the electrons."}, "notes": ["A Bader charge is not an oxidation state: in a salt it's usually smaller, and in an alloy it also counts how the atoms share the space.", "Our own script averages the atoms' charges, and gives any maximum of the density on a bond between two like atoms of a non-metal or metalloid to those atoms.", "The values leave out spin–orbit coupling.", "The remaining notes are on the crystal's structure and ground state.", "With spin–orbit coupling a gap in r²SCAN is usually too narrow, so it needn't be nearer the real one than the gap without."], "caution": "The crystal's structure or ground state is in some doubt; see the notes after the results.", "values": {"mean_charges_e": {"Bi": 1.95, "Ga": 2.0, "O": -1.32}, "mean_basin_volumes_Å3": {"Bi": 17.4, "Ga": 7.1, "O": 12.0}}, "structure": {"cell": {"a": 5.528, "c": 13.744}, "sites": [["Bi", "6a", 0, 0, 0], ["Ga", "6a", 0, 0, 0.2228], ["O", "18b", 0.1174, 0.3508, 0.2878]], "relaxed_in": "r²SCAN", "starting_structure": "a calculated one from the Materials Project"}, "ground_state": {"method": "r²SCAN", "program": "our DFT code", "energy_above_hull_meV_per_atom": 51, "magnetic_order": "none"}, "notes_on_the_results": {"notes": ["The remaining notes are on the crystal's structure and ground state.", "Another structure of this formula, a measured one (COD 4002370) in space group Pcca, lies 35 meV per atom below the crystal.", "Without spin–orbit coupling, a wide gap in r²SCAN of an oxide of Bi is typically within about 10% of the measured edge of absorption."]}, "run_times": {"this_property": ["Our DFT code, r²SCAN single point with Bader charges (10 atoms, 7×7×7 k-mesh): 14 s on 4 vCPUs (AMD EPYC)."]}}